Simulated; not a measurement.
{"formula": "PbLa2S4", "space_group": "I-42d", "property": "electric field gradients and quadrupole couplings", "method": {"name": "r²SCAN", "program": "dft", "known_error": "In our tests on 74 crystals, 83 quadrupole couplings of various elements lay typically 10% from the measured ones, and within 25% four times in five, though small ones can be far off."}, "notes": ["The gradients are for atoms at rest. Vzz is the tensor's principal value of largest size. A coupling is the size of eQVzz/h, for the isotope's tabulated quadrupole moment Q (Stone, IAEA, INDC(NDS)-0833, 2021).", "Spin–orbit coupling is left out, which can move the gradients at and beside Pb. In our tests it moved some heavy elements' by next to nothing, and Bi's in Bi₂Se₃ by over half.", "We haven't compared a gradient at Pb with measurement, so the known error doesn't cover it.", "The remaining notes are on the crystal's structure and ground state.", "The gap in r²SCAN is typically 20 to 30% too narrow, by our tests.", "With spin–orbit coupling a gap in r²SCAN is usually too narrow, so it needn't be nearer the real one than the gap without."], "caution": "The crystal's structure or ground state is in some doubt; see the notes after the results.", "structure": {"cell": {"a": 8.831, "c": 8.785}, "sites": [["Pb", "4a", 0, 0, 0], ["La", "8d", 0.3642, 0.25, 0.125], ["S", "16e", 0.0739, 0.1748, 0.3085]], "relaxed_in": "r²SCAN", "starting_structure": "a calculated one from the Materials Project"}, "values": {"sites": {"Pb": {"Vzz_1e21_V_per_m2": 14.0, "asymmetry": 0.0}, "La": {"Vzz_1e21_V_per_m2": 7.98, "asymmetry": 0.57, "Vzz_axis": "at right angles to c", "isotope": "139La", "quadrupole_coupling_size_MHz": 39.7, "highest_NQR_line_MHz": 8.22}, "S": {"Vzz_1e21_V_per_m2": 2.93, "asymmetry": 0.76, "isotope": "33S", "quadrupole_coupling_size_MHz": 4.92, "highest_NQR_line_MHz": 2.68}}}, "ground_state": {"method": "r²SCAN", "program": "dft", "energy_above_hull_meV_per_atom": 14, "magnetic_order": "none"}, "notes_on_the_results": {"notes": ["The remaining notes are on the crystal's structure and ground state.", "Learned potentials relaxed some other structures of this formula and put them higher, and DFT didn't calculate them, so one may still be lower."]}, "run_times": {"this_property": ["r²SCAN single point with electric field gradients (14 atoms, 5×5×5 k-mesh): 26 s on 4 vCPUs (Intel Xeon)."]}}